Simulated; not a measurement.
{"formula": "Sc2Mo3O12", "space_group": "Pbcn", "property": "point defect", "of": {"defect": "Mo on Sc's site"}, "method": {"name": "HSE06 supercell at one k-point, with the atoms held where r²SCAN left them after a search in PBEsol, and corrected for its size", "program": "VASP 6.6.1, with our DFT code for the band gap and the permittivities, and pydefect 0.10.1 for the correction", "known_error": "This sort of defect wasn't checked systematically, but donors' levels deeper than 0.1 eV were 0.3 eV from measured ones on average, and anion vacancies' 0.5 eV."}, "notes": ["Charges from +3 to −3 were calculated, in a supercell of 68 atoms whose images lie 9.6 Å apart. There, at one mean-value k-point, away from Γ, VASP relaxed 27 defect structures with PBEsol, and then, with r²SCAN, the best at each charge that the defect held. A relaxation stops, often at its first step in the second functional, once it is predicted to gain under 4 meV more in the first or 8 meV in the second, and that gain is counted. One that runs out of steps may have up to 50 meV left. The size correction (after Kumagai and Oba) uses a static permittivity of 8.4 to 9.1 by axis.", "Where Mo has a partly filled d or f shell, its levels are less sure, since its structures and spins come from semilocal functionals, and a hybrid too can misplace such a shell.", "Each charge's spin was chosen at a k-point that splits degenerate levels, and in PBEsol unless another came close there, so a higher one may be the true one. Only the nearest neighbours are listed, so longer bonds may be left out.", "In such a compound of Mo, HSE06's gap may be too wide as well as too narrow, and the levels' depths err with it.", "The remaining notes are on the crystal's structure and ground state.", "In a wide-gap oxide of Ti, V, Nb, Ta, Mo or W, the gap in r²SCAN is typically 0 to 15% below the measured edge of absorption, by our tests."], "caution": "Some of these results are doubtful; see the notes after them.", "structure": {"cell": {"a": 13.296, "b": 9.591, "c": 9.686}, "sites": [["Sc", "8d", 0.119, 0.2492, 0.0349], ["Mo", "4c", 0, 0.9753, 0.25], ["Mo", "8d", 0.1447, 0.3968, 0.3804], ["O", "8d", 0.0275, 0.3231, 0.4225], ["O", "8d", 0.0592, 0.13, 0.8749], ["O", "8d", 0.0909, 0.0824, 0.1706], ["O", "8d", 0.1402, 0.4216, 0.9074], ["O", "8d", 0.1709, 0.3638, 0.2049], ["O", "8d", 0.2386, 0.3226, 0.4859]], "relaxed_in": "r²SCAN", "starting_structure": "a calculated one from the Materials Project"}, "values": {"host_band_gap_eV": 5.14, "stable_charges": [3, 2, 1, 0], "further_charges_may_be_stable": true, "transition_levels": [{"charges": "+3/+2", "above_valence_band_eV": 1.59, "below_conduction_band_eV": 3.55}, {"charges": "+2/+1", "above_valence_band_eV": 2.39, "below_conduction_band_eV": 2.76}, {"charges": "+1/0", "above_valence_band_eV": 3.16, "below_conduction_band_eV": 1.98}]}, "ground_state": {"method": "r²SCAN", "program": "our DFT code", "energy_above_hull_meV_per_atom": 0, "magnetic_order": "none"}, "notes_on_the_results": {"notes": ["VASP then ran HSE06 on seven of the defect's structures and on the perfect cell, with the atoms held. Those are the states that were stable in r²SCAN or might become so, with any other spin that lay lowest in PBEsol but that neither of the two could hold, and the hybrid hasn't tested any other charge. The valence-band top is the perfect cell's highest level, moved by r²SCAN's step from its k-point to the true top, and the gap of 5.1 eV is HSE06's by our DFT code.", "The study in r²SCAN has these doubts. At a charge of −1, but for the move of the conduction-band bottom to HSE06's, electrons are bound hardly more deeply than in the perfect crystal, if at all, and may lie on the host. So that charge isn't counted. Whether a charge more negative than 0 is stable isn't known, since that turns on an energy that this method can't give. The hybrid ran only on its structures, so a level beside a charge of −1 isn't settled here either.", "As the Fermi level rises through the gap, the defect's charge goes from +3 to +2, then +1, then 0. (+3/+2) lies 1.59 eV above the valence-band top and 3.55 eV below the conduction-band bottom. (+2/+1) lies 2.39 eV above the valence-band top and 2.76 eV below the conduction-band bottom. (+1/0) lies 3.16 eV above the valence-band top and 1.98 eV below the conduction-band bottom. No negative state was found to be stable in the gap (though the crossing (0/−1) lies only 0.09 eV inside the conduction band).", "Counting from the valence-band top, the study from r²SCAN's energies, in the same gap, has (+3/+2) at 1.85 eV; (+2/+1) at 2.47 eV; (+1/0) at 3.17 eV; (0/−1) at 4.86 eV. Not all of that study's levels are settled.", "At a charge of +3, it has 6 O at 1.85 to 1.95 Å, where Sc had 6 O at 2.07 to 2.11 Å. At a charge of +2, with one unpaired electron and 79% of the atoms' spin on one Mo, it has 6 O at 1.87 to 1.97 Å, where Sc had 6 O at 2.07 to 2.11 Å. At a charge of +1, with two unpaired electrons and 81% of the atoms' spin on one Mo, it has 6 O at 1.95 to 2.03 Å, where Sc had 6 O at 2.07 to 2.11 Å. At a charge of 0, with three unpaired electrons and 75% of the atoms' spin on one Mo, it has 6 O at 2.03 Å, where Sc had 6 O at 2.07 to 2.11 Å.", "At a charge of +2, HSE06 leaves a force of 1.2 eV/Å, net of any in the perfect cell, on an atom, so that state might gain up to some tenths of an eV by relaxing."]}, "run_times": {"this_property": ["Our DFT code, r²SCAN single point (68 atoms, 8 k-points): 30 s on 4 vCPUs (Intel Xeon 6975P-C).", "Our DFT code, HSE06 single point with band energies (68 atoms, 4 k-points, bands at 4 k-points): 8.2 min on 32 vCPUs (AMD EPYC).", "Our DFT code, r²SCAN single point with band energies (68 atoms, 3×3×3 k-mesh, bands at 4 k-points): 43 s on 4 vCPUs (AMD EPYC 9R45).", "Our DFT code, r²SCAN DFPT Γ-point phonons, permittivity and Born charges with their ground state (68 atoms, 8 k-points, further k-points of its own for the field's response): 12 s on one H100 GPU.", "pydefect, finite-size charge corrections, 36 runs: 1 to 3 s each on 4 vCPUs (AMD EPYC), summing to 74 s.", "Its runs, timed or not, include those on the perfect crystal, and the semilocal search for the defect's structures."]}}